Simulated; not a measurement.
{"formula": "KAgSnBr6", "space_group": "P-31c", "property": "orbital make-up of the electronic states", "method": {"name": "r²SCAN+rVV10, with Löwdin's projections of the states", "program": "our DFT code", "known_error": "In our tests on 61 crystals, our DFT code and VASP agreed within 0.05 eV on a centre and 1 point on a share nine times in ten, but another choice of orbitals often changes a share by 10 to 60% of itself, and typically moves a centre by 0.1 eV, or by 0.3 for an early metal's d and 0.7 for a metal's p."}, "notes": ["Our DFT code projects the states on free atoms' orbitals, made orthogonal by Löwdin's method, and our own script averages over energy, so counts and shares are approximate.", "A shell's centre is the mean energy of the middle 80% of its filled states, over all its element's atoms, and its marks are the means around their 10% and 90% points. Its count includes its share of the bonds, so a formally empty shell has one too.", "Energies are from the valence-band top, and states are counted down to −12 eV, or −17 for K 3p, Sn 5s, Sn 5p and Br 4p. A shell may have gaps between its marks, so its centre is a mean and needn't be a level. Weight in a distant band can pull a mark far out, and the centre too.", "The shares of the highest filled and the lowest empty state are means over any states that are degenerate with them. Those within 0.3 eV can differ, since a flatter band nearby can outweigh that state.", "The rest of the states lies in shells that aren't named, such as most elements' outer s, or in no orbital, as between the atoms. Most metals' empty p shells aren't projected on, so their neighbours' counts and shares take in part of that weight.", "These states are calculated without spin–orbit coupling, which would split Br 4p and Sn 5p.", "The remaining notes are on the crystal's structure and ground state.", "r²SCAN+rVV10 puts Cu's and Ag's filled d levels too high, so such a compound's gap is typically 1 to 2 eV too narrow, and can close."], "values": {"filled_shells": {"K 3p": {"electrons_per_atom": 6.0, "centre_eV": -12.66, "lower_mark_eV": -12.7, "upper_mark_eV": -12.6}, "Ag 4d": {"electrons_per_atom": 9.9, "centre_eV": -1.85, "lower_mark_eV": -3.1, "upper_mark_eV": -0.2}, "Sn 5s": {"electrons_per_atom": 1.2, "centre_eV": -8.08, "lower_mark_eV": -15.1, "upper_mark_eV": -7.2}, "Sn 5p": {"electrons_per_atom": 1.9, "centre_eV": null, "lower_mark_eV": null, "upper_mark_eV": -3.4}, "Br 4p": {"electrons_per_atom": 5.4, "centre_eV": -2.14, "lower_mark_eV": -4.0, "upper_mark_eV": -0.7}}, "shares_within_0.3_eV_of_the_valence_band_top_percent": {"Br 4p": 59, "Ag 4d": 39, "the rest": 1}, "shares_within_0.3_eV_of_the_conduction_band_bottom_percent": {"Br 4p": 56, "Sn 5s": 37, "Ag 4d": 1, "the rest": 6}, "shares_of_the_highest_filled_state_percent": {"Br 4p": 61, "Ag 4d": 38, "the rest": 1}, "shares_of_the_lowest_empty_state_percent": {"Br 4p": 47, "Sn 5s": 34, "Ag 4d": 1, "the rest": 18}}, "structure": {"cell": {"a": 7.139, "c": 13.476}, "sites": [["K", "2b", 0, 0, 0], ["Ag", "2c", "1/3", "2/3", 0.25], ["Sn", "2d", "2/3", "1/3", 0.25], ["Br", "12i", 0.0236, 0.3805, 0.6359]], "relaxed_in": "r²SCAN+rVV10", "starting_structure": "a calculated one from the Alexandria database"}, "ground_state": {"method": "r²SCAN+rVV10", "program": "our DFT code", "energy_above_hull_meV_per_atom": 50, "magnetic_order": "none"}, "notes_on_the_results": {"notes": ["Part of Sn 5p lies far down, among the s bands, which pull its lower mark down to −14.6 eV, and can pull its centre too, which comes out at −6.58 eV, so neither is given as a value.", "The highest energy at which K 3p holds most of the states is −12.59 eV, and the next band begins 5.25 eV above that."]}, "run_times": {"this_property": ["Our DFT code, r²SCAN+rVV10 single point with density of states (18 atoms, 48 k-points, 405-point k-mesh for the density of states): 48 s on 16 vCPUs (Intel Xeon)."]}}